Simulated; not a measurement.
{"formula": "K3Ac2CdO6", "space_group": "C2/m", "property": "band gap", "method": {"name": "HSE06, without phonons or spin–orbit coupling", "program": "The DFT code, with its own PAW data", "known_error": "We have no test on such magnets, and in our tests on 44 magnetic insulators of 3d metals HSE06 missed the measured gap by 0.7 eV on average."}, "notes": ["HSE06 with spin–orbit coupling isn't set up here for magnets.", "Spin–orbit coupling, which is left out, may change this gap.", "The remaining notes are on the crystal's structure and ground state.", "r²SCAN can give a metal moments that are too large, or that the real one lacks, and can choose the wrong order."], "caution": "The crystal's structure or ground state is in some doubt; see the notes after the results.", "values": {"band_gap_eV": 0.18, "gap_type": null, "least_direct_gap_eV": null, "band_gap_with_spin_orbit_eV": null, "sizes_of_the_largest_moments_within_atomic_spheres_μB": {"O": 0.36}}, "structure": {"cell": {"a": 6.278, "b": 11.265, "c": 6.545, "beta": 106.82}, "sites": [["K", "2a", 0, 0, 0], ["K", "4g", 0, 0.3454, 0], ["Cd", "2d", 0, 0.5, 0.5], ["Ac", "4h", 0, 0.1657, 0.5], ["O", "4i", 0.2461, 0, 0.6951], ["O", "8j", 0.2375, 0.3356, 0.7079]], "relaxed_in": "r²SCAN", "starting_structure": "a calculated one from the Alexandria database"}, "ground_state": {"method": "r²SCAN", "program": "dft", "energy_above_hull_meV_per_atom": 86, "band_gap_eV": 0.0, "band_gap_with_spin_orbit_eV": 0.0, "magnetic_order": "ferromagnetic", "kind_of_order_is_decided_in_this_method": false}, "notes_on_the_results": {"notes": ["By itself the majority spin has a gap of 4.01 eV, and the minority spin one of 0.18.", "The band edges were sought over the whole zone, but the least direct gap wasn't.", "HSE06's state is the lowest that the DFT code found in a search among other orbitals, spin states and valences, in the ground state's cell and magnetic order.", "It lies 0.9 meV per atom below the state that HSE06 reaches without a search, which has no gap.", "So the result hangs on a very small difference in energy.", "Atoms of O whose moments are alike in size in r²SCAN, at about 0.20 μB, have from 0.10 to 0.36 μB in it.", "Its electrons have less symmetry than the structure, which wasn't relaxed in that state.", "A distortion would probably widen the gap.", "The search can miss a lower state, and doesn't try orders of the charges or orbitals that need a larger cell.", "The gap is from a k-mesh of 80 points, and changes by under 1% on one of 252.", "The remaining notes are on the crystal's structure and ground state.", "The magnetic order is undecided, since the lowest states are too close to rank with confidence.", "The ground state's Fermi level lies about 0.2 eV below a gap of about 2.8 eV, with 1 hole between them for every 12 atoms. The crystal's carriers and moments are those of holes in its anions' p bands. A functional without exact exchange spreads such holes too far, and so can a hybrid on the same symmetric structure. A real crystal would probably trap them, on single anions or in bonds between two, and not be a magnetic metal."]}, "run_times": {"this_property": ["HSE06 single point (12 atoms, 80 k-points, spin-polarised): 60 s on 16 vCPUs (Intel Xeon).", "HSE06 search for a lower state of the electrons (12 atoms, 80 k-points, spin-polarised): 7.1 min on 16 vCPUs (Intel Xeon).", "HSE06 single point with a search for the band edges (12 atoms, 80 k-points, spin-polarised): 1.8 min on 16 vCPUs (Intel Xeon).", "HSE06 single point with a search for the band edges, on a denser k-mesh (12 atoms, 252 k-points, spin-polarised): 5.4 min on 16 vCPUs (Intel Xeon).", "Together these used 4.1 vCPU-hours."]}}